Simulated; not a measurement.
{"formula": "Fe9Ti7O24", "space_group": "P1", "property": "band gap", "method": {"name": "HSE06, without phonons or spin–orbit coupling", "program": "dft", "known_error": "In our tests on 44 magnetic insulators of 3d metals, HSE06 missed the measured gap, mostly an edge of absorption, by 0.7 eV on average, and was usually too wide."}, "notes": ["Whether the gap is direct is left open, since the calculated cell is nearly 4 copies of a smaller one, whose bands it folds together.", "The remaining notes are on the crystal's structure and ground state.", "r²SCAN+U can choose the wrong magnetic order, or give one to a crystal that really has none."], "caution": "The crystal's structure or ground state is in some doubt; see the notes after the results.", "values": {"band_gap_eV": 1.56, "gap_type": null, "least_direct_gap_eV": null, "sizes_of_the_largest_moments_within_atomic_spheres_μB": {"Fe": 3.97, "O": 0.12}}, "structure": {"cell": {"a": 7.497, "b": 7.541, "c": 8.828, "alpha": 67.05, "beta": 67.07, "gamma": 85.36}, "sites": [["Fe", "1a", 0, 0, 0], ["Fe", "1a", -0.0029, 0.4945, 1.0064], ["Fe", "1a", 0.1786, 0.1866, 0.2116], ["Fe", "1a", 0.2516, 0.2485, 0.5006], ["Fe", "1a", 0.4335, 0.9304, 0.7158], ["Fe", "1a", 0.4955, 0.0006, 0.002], ["Fe", "1a", 0.6861, 0.6862, 0.2099], ["Fe", "1a", 0.7466, 0.7494, 0.5098], ["Fe", "1a", 0.936, 0.4254, 0.7182], ["Ti", "1a", 0.1777, 0.6939, 0.213], ["Ti", "1a", 0.246, 0.7449, 0.5044], ["Ti", "1a", 0.4377, 0.4327, 0.7146], ["Ti", "1a", 0.4951, 0.4988, 0.0085], ["Ti", "1a", 0.6864, 0.1817, 0.2105], ["Ti", "1a", 0.7471, 0.2473, 0.5038], ["Ti", "1a", 0.9383, 0.9351, 0.7119], ["O", "1a", -0.0005, 0.1666, 0.4593], ["O", "1a", 0.0208, 0.1574, 0.7578], ["O", "1a", 0.166, 0.5342, 0.4439], ["O", "1a", 0.1789, 0.5134, 0.7618], ["O", "1a", 0.1868, 0.5091, 0.1106], ["O", "1a", 0.2348, 0.9293, 0.6006], ["O", "1a", 0.2587, 0.9185, 0.9708], ["O", "1a", 0.2597, 0.9014, 0.2765], ["O", "1a", 0.4102, 0.2851, 0.951], ["O", "1a", 0.4329, 0.2681, 0.2515], ["O", "1a", 0.4471, 0.2487, 0.6185], ["O", "1a", 0.4869, 0.6768, 0.1087], ["O", "1a", 0.4991, 0.6673, 0.4724], ["O", "1a", 0.5123, 0.6533, 0.7768], ["O", "1a", 0.664, 0.0354, 0.4426], ["O", "1a", 0.6887, 0.0144, 0.7465], ["O", "1a", 0.6892, 0.0058, 0.109], ["O", "1a", 0.7332, 0.428, 0.6064], ["O", "1a", 0.7498, 0.4254, 0.9676], ["O", "1a", 0.7723, 0.4036, 0.268], ["O", "1a", 0.924, 0.7683, 0.9415], ["O", "1a", 0.9247, 0.7641, 0.2523], ["O", "1a", 0.9421, 0.7454, 0.6175], ["O", "1a", 0.9836, 0.1968, 0.0956]], "relaxed_in": "r²SCAN+U (U = 2.5 eV on Fe and 1.4 eV on Ti)", "starting_structure": "a calculated one from the Materials Project"}, "ground_state": {"method": "r²SCAN+U", "program": "dft", "energy_above_hull_meV_per_atom": 9, "band_gap_eV": 1.01, "magnetic_order": "ferrimagnetic", "kind_of_order_is_decided_in_this_method": false}, "notes_on_the_results": {"notes": ["The remaining notes are on the crystal's structure and ground state.", "The magnetic order is undecided, since the lowest states are too close to rank with confidence.", "The gap depends on the order: in r²SCAN+U and on the same k-points, another state, with opposed spins and no net moment, has a gap that is 0.05 eV wider."]}, "run_times": {"this_property": ["HSE06 single point with band energies (40 atoms, 3×3×3 k-mesh, bands at 7 k-points, spin-polarised): 7.0 min on 32 vCPUs (Intel Xeon)."]}}